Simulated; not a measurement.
{"formula": "MnNiRhSn", "space_group": "F-43m", "property": "orbital make-up of the electronic states", "method": {"name": "r²SCAN, with Löwdin's projections of the states", "program": "our DFT code", "known_error": "In our tests on 61 crystals, our DFT code and VASP agreed within 0.05 eV on a centre and 1 point on a share nine times in ten, but another choice of orbitals often changes a share by 10 to 60% of itself, and typically moves a centre by 0.1 eV, or by 0.3 for an early metal's d and 0.7 for a metal's p."}, "notes": ["Our DFT code projects the states on free atoms' orbitals, made orthogonal by Löwdin's method, and our own script averages over energy, so counts and shares are approximate.", "A shell's centre is the mean energy of the middle 80% of its filled states, over all its element's atoms, and its marks are the means around their 10% and 90% points. Its count includes its share of the bonds, so a formally empty shell has one too.", "Energies are from the Fermi level, and states are counted down to −12 eV, or −17 for Sn 5s and Sn 5p. A shell may have gaps between its marks, so its centre is a mean and needn't be a level. Weight in a distant band can pull a mark far out, and the centre too.", "Densities of states are of both spins, and are converged to about 5%, except beside narrow peaks and in dips. Those at the Fermi level are averaged over about 0.1 eV, so beside a steep edge they take in its tail.", "The rest of the states lies in shells that aren't named, such as most elements' outer s, or in no orbital, as between the atoms. Most metals' empty p shells aren't projected on, so their neighbours' counts and shares take in part of that weight.", "These states are calculated without spin–orbit coupling, which would split Sn 5p.", "The remaining notes are on the crystal's structure and ground state.", "r²SCAN can give a metal moments that are too large, or that the real one lacks, and can choose the wrong order."], "values": {"filled_shells": {"Mn 3d": {"electrons_per_atom": 5.5, "centre_eV": -3.19, "lower_mark_eV": -4.9, "upper_mark_eV": -1.5}, "Ni 3d": {"electrons_per_atom": 8.9, "centre_eV": -2.25, "lower_mark_eV": -3.8, "upper_mark_eV": -1.3}, "Rh 4d": {"electrons_per_atom": 8.6, "centre_eV": -3.02, "lower_mark_eV": -5.1, "upper_mark_eV": -1.3}, "Sn 5s": {"electrons_per_atom": 1.4, "centre_eV": -8.95, "lower_mark_eV": -10.3, "upper_mark_eV": -4.3}, "Sn 5p": {"electrons_per_atom": 3.1, "centre_eV": -4.39, "lower_mark_eV": -6.4, "upper_mark_eV": -1.3}}, "states_at_the_fermi_level_per_eV_per_atom": 0.83, "mean_states_per_eV_per_atom_in_ranges_from_the_fermi_level": {"−1.5 to 0 eV": 0.52, "−0.3 to 0 eV": 0.6, "0 to 0.3 eV": 0.68, "0 to 1.5 eV": 0.47}, "shares_at_the_fermi_level_percent": {"Ni 3d": 41, "Rh 4d": 27, "Sn 5p": 14, "Mn 3d": 9, "Sn 5s": 1, "the rest": 9}, "states_at_the_fermi_level_per_eV_per_atom_of_its_element": {"Mn 3d": 0.3, "Ni 3d": 1.36, "Rh 4d": 0.9, "Sn 5s": 0.045, "Sn 5p": 0.45}}, "structure": {"cell": {"a": 6.165}, "sites": [["Mn", "4a", 0, 0, 0], ["Ni", "4c", 0.25, 0.25, 0.25], ["Rh", "4d", 0.75, 0.75, 0.75], ["Sn", "4b", 0.5, 0.5, 0.5]], "relaxed_in": "r²SCAN", "starting_structure": "a calculated one from the Materials Project"}, "ground_state": {"method": "r²SCAN", "program": "our DFT code", "energy_above_hull_meV_per_atom": 52, "magnetic_order": "ferromagnetic"}, "notes_on_the_results": {"notes": ["Within 1.5 eV of the Fermi level the density of states, per eV and atom and averaged over about 0.1 eV, is highest (1.86) at the lower end of that range. Within 1.5 eV of the Fermi level it is lowest (0.28) at −0.50 eV."]}, "run_times": {"this_property": ["Our DFT code, r²SCAN single point with density of states (4 atoms, 10×10×10 k-mesh, 18×18×18 k-mesh for the density of states, spin-polarised): 51 s on 4 vCPUs (AMD EPYC)."]}}